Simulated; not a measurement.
{"formula": "Ti2RhIrAs2", "space_group": "Pm", "property": "spin–orbit splittings at the band edges", "method": {"name": "r²SCAN with spin–orbit coupling", "program": "dft", "known_error": "In our tests on 11 semiconductors with no atom heavier than tellurium, r²SCAN's split-off energies were typically 5% under the measured ones (in Carrier and Wei, arXiv:cond-mat/0403409), while its gaps are usually too narrow, and its spin splittings have had only one test against measurement (Sakano et al., arXiv:1205.3005)."}, "notes": ["The bands, and so the gap, were made self-consistent with spin–orbit coupling, with no atom moved.", "Coordinates of k are in the reciprocal axes of the conventional cell.", "The remaining notes are on the crystal's structure and ground state.", "The gap in r²SCAN is typically 20 to 30% too narrow, by our tests."], "caution": "Some of these results are doubtful; see the notes after them.", "structure": {"cell": {"a": 7.2, "b": 4.158, "c": 13.784, "beta": 100.03}, "sites": [["Ti", "1a", 0, 0, 0], ["Ti", "1a", 0.2481, 0, 0.7498], ["Ti", "1a", 0.4985, 0, 0.5006], ["Ti", "1a", 0.7496, 0, 0.2486], ["Ti", "1b", 0.0017, 0.5, 0.5008], ["Ti", "1b", 0.2491, 0.5, 0.2484], ["Ti", "1b", 0.4999, 0.5, 0.0008], ["Ti", "1b", 0.7517, 0.5, 0.751], ["Rh", "1a", 0.187, 0, 0.5628], ["Rh", "1a", 0.6875, 0, 0.0615], ["Rh", "1a", 0.9373, 0, 0.8132], ["Rh", "1b", 0.1865, 0.5, 0.0616], ["Ir", "1a", 0.4375, 0, 0.3124], ["Ir", "1b", 0.4377, 0.5, 0.813], ["Ir", "1b", 0.688, 0.5, 0.5627], ["Ir", "1b", 0.9373, 0.5, 0.3127], ["As", "1a", 0.1251, 0, 0.3755], ["As", "1a", 0.3745, 0, 0.1239], ["As", "1a", 0.6256, 0, 0.8752], ["As", "1a", 0.8759, 0, 0.6259], ["As", "1b", 0.1239, 0.5, 0.875], ["As", "1b", 0.374, 0.5, 0.625], ["As", "1b", 0.6247, 0.5, 0.375], ["As", "1b", 0.8744, 0.5, 0.1241]], "relaxed_in": "r²SCAN", "starting_structure": "a calculated one from the Open Quantum Materials Database"}, "values": {"r²SCAN_gap_without_the_coupling_eV": 1.11, "r²SCAN_gap_with_the_coupling_eV": 1.01, "valence_top_at": "Γ", "conduction_bottom_at": "zone-boundary point k = (0.5, 0.5, −0.5)", "valence_spin_splitting_meV": 0, "conduction_spin_splitting_meV": 0}, "ground_state": {"method": "r²SCAN", "program": "dft", "energy_above_hull_meV_per_atom": 0, "magnetic_order": "none"}, "notes_on_the_results": {"notes": ["Without the coupling, the valence edge at Γ has three levels within 3.8 meV. With it, the second pair of levels there lies 1.9 meV lower than the first, and the third 280 meV lower. The closest fit to one threefold level has a split-off energy of 279 meV. That doesn't count as a value, since without the coupling another level lies only 266 meV beyond them, and may be among those pairs.", "Without the coupling, the conduction edge isn't a threefold level that lies clear of the other bands, so it gets no split-off energy.", "Spins at the valence edge: the band's two branches lie within 1 meV of each other. At Γ the level is fourfold, or nearly, so no one linear coefficient describes it.", "Spins at the conduction edge: the band's two branches lie within 1 meV of each other. At the zone-boundary point k = (0.5, 0.5, −0.5) the level is fourfold, or nearly, so no one linear coefficient describes it."]}, "run_times": {"this_property": ["r²SCAN+SOC single point with band energies (24 atoms, 30 k-points, with a search for the band edges over many further k-points): 3.6 min on 16 vCPUs (AMD EPYC)."]}}